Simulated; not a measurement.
{"property": "binding of a point defect to a dislocation", "host": "BAs", "host_structure": "zinc-blende", "dislocation": "90° Shockley partial", "burgers_vector": "1/6⟨112⟩, 1.95 Å long", "line": "⟨110⟩", "glide_plane": "{111}", "core": "As core", "form": "glide set, with the double-period reconstruction", "defect": "Ga in place of B", "series": ["Substitutes for B, and its vacancy, at the 90° Shockley partial (As core; double period) in BAs, by defect", "Ga in place of B at the dislocations of BAs, by dislocation"], "definition": "The defect's energy in the perfect crystal less that at its best place found at the core, each over the same cell without it, so that a positive value means attraction. The defect is defined by the atoms added and removed, and may take any shape. The main value has the Fermi level 15% of the way up each method's own gap, which is about as near to the middle as the clean cores stay neutral in both r²SCAN and HSE06, and on each side the charge that HSE06 makes stable there, among those found. The cores' own bands keep their filling.", "cell": "A periodic cell of 576 atoms, 13.5 Å long along the line, has two straight dislocations of opposite sign, joined by a ribbon of intrinsic stacking fault. Each lies 17 Å from the nearest other, and the cell was strained to cancel its mean stress, except along the line. The two cores are chemically unlike, and can carry opposite charges, which shifts each one's electrostatic potential. One dislocation takes the defect.", "method": "Plane-wave PAW DFT in our DFT code, at 0 K, with no vibrations or spin–orbit coupling. Every run has a cutoff of 330 eV (the middle of its fade, and below the program's default for many elements), with our DFT code's larger frozen core for As, and Gaussian smearing of 0.01 eV. r²SCAN relaxed the structures, at its own lattice. The values in HSE06 and a dielectric-dependent r²SCAN hybrid (10.7% exact exchange, which is 1/ε∞ in r²SCAN) are single points on those. Each supercell's energy follows our DFT code's search for lower electronic states, magnetic ones included. The reference is a perfect supercell of 576 atoms with the same length along the line. Forces are under 0.02 eV/Å, at the k-point (¼, ¼, ¼). Charged cells have Kumagai and Oba's correction, with r²SCAN's static permittivity (a mean of 9.4), and the two cells are aligned by the potential at the atoms farthest from the cores. A charge counts only where our own test finds its carriers bound to the defect, and not spread through the cell or along a core. A carrier that only a hybrid's own relaxation would trap is missed.", "search": "At the core the learned potential PET-MAD made 65 relaxations, from unlike sites and from random leaps. At each charge of the main search another learned potential relaxed 45 starts. DFT relaxed 20 structures: the lowest of those and some sites picked for their strain or bonding, and at other charges its own lowest and some with a bond opened. The perfect crystal was searched likewise, with 3 in DFT.", "known_errors": "This kind of calculation missed its small check against measurements. In Si, r²SCAN binds neutral O 44% and neutral B 90% more strongly than measured, and neutral Au 53% more weakly, though measurements average over sites. A weaker check of sites, mostly against images of nitride alloys, passed with 9 of 10: in eight cases in GaN, AlN and diamond (four from one experiment) r²SCAN puts the solute on the observed side of the core, as its size alone would, and in GaN it picks the dislocation that gathers more Al, but not the one that gathers more Mg. Binding energies in other hosts, and the charge levels, are unchecked. In 15 repeats, a cell with 1.8 times the atoms changed r²SCAN's binding by 0.025 eV (3%) on average, and by up to 0.08 eV (20%) for a charged dopant in GaAs. In 5, a longer line changed it by 0.016 eV (1%) on average. In 29 random cases, two searches from different seeds, one twice as wide and neither with exchanges of atoms, gave main values within 0.05 eV in 25. For a vacancy and an interstitial in SiC they differed by 0.6 and 0.7 eV (19 and 66%). In 6 cases the energy at some charge differed by over 0.1 eV, so the other charges and the levels are less sure. On 67 bindings in 14 semiconductors, r²SCAN in VASP differed by 0.024 eV (2%) on average, and at most by 0.18 eV (43%), for Cu in InP. That leaves out five in which VASP ended in another spin state, and those in which it gave no value. In 58 tests of r²SCAN, PBEsol and RPBE on small cells, these settings gave forces within 0.5% of those at 600 eV with the default cores.", "charge": {"at_the_core": 0, "in_the_perfect_crystal": 0}, "binding_energy_eV": {"r²SCAN": 1.25, "HSE06": 1.29, "dielectric-dependent r²SCAN hybrid": 1.27}, "by_charge": {"+2": {"r²SCAN at the core": "leaves holes in a band", "r²SCAN in the perfect crystal": "leaves holes in a band"}, "0": {"r²SCAN at the core": "4 As at 2.33–2.40 Å, 0.0 μB", "r²SCAN in the perfect crystal": "4 As at 2.29–2.30 Å, 0.0 μB", "binding_eV": {"r²SCAN": 1.25, "HSE06": 1.29}}, "−2": {"r²SCAN at the core": "4 As at 2.34–2.40 Å, 0.0 μB, but not stable while the clean core is neutral, so the core itself may hold these carriers", "r²SCAN in the perfect crystal": "leaves electrons in a band"}, "−3": {"r²SCAN at the core": "4 As at 2.34–2.40 Å, 1.0 μB, but not stable while the clean core is neutral, so the core itself may hold these carriers", "r²SCAN in the perfect crystal": "not calculated"}}, "charge_levels": {"about": "Transitions between the charges that count, in eV above the perfect crystal's valence edge, so with no shallow, hydrogen-like ones. HSE06 has only the charges that r²SCAN makes stable, or nearly so, in or near its gap, at the core or in the crystal. The core's are given only within the window in which the clean core stays neutral, as judged by the clean array's bands and by opening a bond to trap two carriers. Here it's narrowed by a deeper trap, which separate runs found by relaxing a guest's charged form without the guest.", "r²SCAN": {"crystal's_gap": 1.4, "in_the_perfect_crystal": "none found", "window": [0.11, 0.23], "at_the_core": "none found", "binding_eV_with_the_Fermi_level_at_the_window's_ends": [1.25, 1.25]}, "HSE06": {"crystal's_gap": 1.84, "in_the_perfect_crystal": "none found", "window": [0.13, 0.6], "at_the_core": "none found", "binding_eV_with_the_Fermi_level_at_the_window's_ends": [1.29, 1.29]}}, "by_place": {"about": "r²SCAN's binding at each unlike place that it relaxed, with the charge 0 there and in the perfect crystal.", "columns": ["x from the core's middle (Å)", "y", "the clean site's volume (% over the crystal's)", "nearest atoms", "binding (eV)"], "rows": [[2.2, 2.6, 9.9, "4 As at 2.33–2.40 Å", 1.25], [-0.8, 2.7, 7.4, "4 As at 2.31–2.39 Å", 1.08], [-0.8, 2.7, 7.6, "4 As at 2.33–2.37 Å", 0.98], [-0.4, 0.1, 1.2, "4 As at 2.30–2.34 Å", 0.44], [9.1, 8.4, 0.3, "4 As at 2.29–2.30 Å", 0.04, "between the dislocations"], [-2.6, -2.9, -4.3, "4 As at 2.26–2.28 Å", -0.57]]}, "structures_in_r²SCAN": {"about": "Of the main states. Atoms are given in Å from the guest, with z along the line, and at the core y normal to {111}. The crystal's nearest neighbours are 2.07 Å apart. A Löwdin charge depends on its basis, and suits only a comparison of the two places.", "clean_core": {"period_ang": 6.77, "in_6.77_ang_of_line": {"rings_of_3_4_5_or_7_atoms": {"5": 4, "7": 8}, "atoms_without_their_four_usual_neighbours": {"As bonded to 1 As and 3 B": 4}}, "shortest_and_longest_bonds_ang": {"B–As": [2.02, 2.24], "As–As": [2.54, 2.55]}, "least_and_greatest_bond_angle_deg": [94, 134]}, "at_the_core": {"ang_from_the_core's_middle": 3.4, "side": "away from the extra half-plane (stretched)", "clean_site's_Voronoi_volume_percent_over_the_crystal's": 9.9, "clean_site's_neighbours": {"As": 4}, "nearest_atoms": "4 As at 2.33–2.40 Å", "ang_off_its_site": 0.08, "host_atoms_that_moved_over_0.3_bonds": 0, "Lowdin_charge_e": -0.04, "moment_added_to_the_cell_muB": 0.0, "atoms": ["Ga 0.00 0.00 0.00", "As 1.29 -0.62 1.84", "As 1.32 -0.63 -1.83", "As 0.02 2.37 0.00", "As -2.30 -0.71 0.09", "B 0.18 0.14 -3.41", "B 0.17 0.14 3.45", "B -3.04 0.07 -1.68", "B 1.49 -2.67 1.66", "B -0.97 2.95 1.72", "B -3.06 0.06 1.81", "B -0.97 2.96 -1.71", "As 0.71 -3.48 -0.15", "B 2.04 2.97 0.00", "B 1.65 -2.69 -1.79", "B 3.19 0.18 1.71", "B 3.20 0.19 -1.71"]}, "in_the_perfect_crystal": {"nearest_atoms": "4 As at 2.29–2.30 Å", "ang_off_its_site": 0.0, "host_atoms_that_moved_over_0.3_bonds": 0, "Lowdin_charge_e": -0.04, "moment_added_to_the_cell_muB": 0.0, "relaxation_volume_from_the_cell's_pressure_ang3": 15.8, "atoms": ["Ga 0.00 0.00 0.00", "As 1.09 -0.77 1.87", "As 1.09 -0.77 -1.87", "As -2.16 -0.77 0.00", "As 0.00 2.30 0.00", "B 0.01 -0.01 3.44", "B 0.01 -0.01 -3.44", "B -2.99 -0.01 1.72", "B -2.99 -0.01 -1.72", "B -0.99 2.82 1.72", "B -0.99 2.82 -1.72", "B 1.99 2.82 0.00", "B -1.99 -2.81 0.00", "B 2.99 -0.01 1.73", "B 1.00 -2.81 1.73", "B 2.99 -0.01 -1.73", "B 1.00 -2.81 -1.73"]}}, "run_times": ["r²SCAN relaxation of the host alone in the dipole's cell, with a search for lower electronic states, in our DFT code (576 atoms): 20 s on one H100.", "a search of a defect's sites and shapes, with the learned potential PET-MAD, 2 runs (576 atoms): 211 to 311 s each on 16 vCPUs (AMD EPYC 9755).", "r²SCAN relaxation of the defect in the dipole's cell, with a search for lower electronic states, in our DFT code, 20 runs (576 atoms): 21 to 55 s each on one H100.", "relaxations with a learned potential, and not DFT, 7 runs (576 atoms): 3 to 12 s each on one shared H100.", "r²SCAN relaxation of the host after the guest has left, in the dipole's cell, with a search for lower electronic states, in our DFT code, 2 runs (576 atoms): 23 s each on one H100.", "HSE06 single point of the defect in the dipole's cell, with a search for lower electronic states, in our DFT code, 3 runs (576 atoms): 35 to 39 s each on one H100.", "HSE06 single point of the host alone in the dipole's cell, with a search for lower electronic states, in our DFT code (576 atoms): 34 s on one H100.", "r²SCAN relaxation of carriers that the clean core traps, in the dipole's cell, with a search for lower electronic states, in our DFT code, 2 runs (576 atoms): 22 s each on one H100.", "HSE06 single point of carriers that the clean core traps, in the dipole's cell, with a search for lower electronic states, in our DFT code (576 atoms): 34 s on one H100.", "dielectric-dependent r²SCAN hybrid single point of the defect in the dipole's cell, with a search for lower electronic states, in our DFT code (576 atoms): 44 s on one H100.", "dielectric-dependent r²SCAN hybrid single point of the host alone in the dipole's cell, with a search for lower electronic states, in our DFT code (576 atoms): 42 s on one H100.", "r²SCAN relaxation of the host alone in the perfect supercell, with a search for lower electronic states, in our DFT code (576 atoms): 20 s on one H100.", "r²SCAN relaxation of the defect in the perfect supercell, with a search for lower electronic states, in our DFT code, 3 runs (576 atoms): 21 to 25 s each on one H100.", "HSE06 single point of the defect in the perfect supercell, with a search for lower electronic states, in our DFT code (576 atoms): 37 s on one H100.", "HSE06 single point of the host alone in the perfect supercell, with a search for lower electronic states, in our DFT code (576 atoms): 38 s on one H100.", "dielectric-dependent r²SCAN hybrid single point of the defect in the perfect supercell, with a search for lower electronic states, in our DFT code (576 atoms): 46 s on one H100.", "dielectric-dependent r²SCAN hybrid single point of the host alone in the perfect supercell, with a search for lower electronic states, in our DFT code (576 atoms): 47 s on one H100."]}